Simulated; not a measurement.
{"formula": "RbTl2LaCl6", "space_group": "R3", "property": "electric field gradients and quadrupole couplings", "method": {"name": "r²SCAN+rVV10", "program": "dft", "known_error": "In our tests on 74 crystals, 83 quadrupole couplings of various elements lay typically 10% from the measured ones, and within 25% four times in five, though small ones can be far off."}, "notes": ["The gradients are for atoms at rest. Vzz is the tensor's principal value of largest size. A coupling is the size of eQVzz/h, for the isotope's tabulated quadrupole moment Q (Stone, IAEA, INDC(NDS)-0833, 2021). A site's number counts its element's sites in the structure's order.", "Spin–orbit coupling is left out, which can move the gradients at and beside Tl. In our tests it moved some heavy elements' by next to nothing, and Bi's in Bi₂Se₃ by over half.", "We haven't compared a gradient at Tl1 and Tl2 with measurement, so the known error doesn't cover it.", "The remaining notes are on the crystal's structure and ground state.", "Without spin–orbit coupling, the gap in r²SCAN+rVV10 of a halide of Tl or Pb is typically about 10% too narrow.", "With spin–orbit coupling a gap in r²SCAN+rVV10 is usually too narrow, so it needn't be nearer the real one than the gap without."], "caution": "The crystal's structure or ground state is in some doubt; see the notes after the results.", "structure": {"cell": {"a": 8.025, "c": 18.564}, "sites": [["Rb", "3a", 0, 0, 0], ["Tl", "3a", 0, 0, 0.2264], ["Tl", "3a", 0, 0, 0.7417], ["La", "3a", 0, 0, 0.5168], ["Cl", "9b", -0.0044, 0.2622, 0.6157], ["Cl", "9b", 0.0602, 0.7231, 0.1127]], "relaxed_in": "r²SCAN+rVV10", "starting_structure": "a calculated one from the Alexandria database"}, "values": {"sites": {"Rb": {"Vzz_1e21_V_per_m2": 3.67, "asymmetry": 0.0, "isotope": "87Rb", "quadrupole_coupling_size_MHz": 11.8, "highest_NQR_line_MHz": 5.92}, "Tl1": {"Vzz_1e21_V_per_m2": 5.31, "asymmetry": 0.0}, "Tl2": {"Vzz_1e21_V_per_m2": 0.24, "asymmetry": 0.0}, "La": {"Vzz_1e21_V_per_m2": 2.51, "asymmetry": 0.0, "isotope": "139La", "quadrupole_coupling_size_MHz": 12.5, "highest_NQR_line_MHz": 2.68}, "Cl1": {"Vzz_1e21_V_per_m2": -2.13, "asymmetry": 0.67, "Vzz_axis": "at 85° to its shortest bond (to La)", "isotope": "35Cl", "quadrupole_coupling_size_MHz": 4.22, "highest_NQR_line_MHz": 2.26}, "Cl2": {"Vzz_1e21_V_per_m2": -1.56, "asymmetry": 0.76, "Vzz_axis": "at 79° to its shortest bond (to La)", "isotope": "35Cl", "quadrupole_coupling_size_MHz": 3.08, "highest_NQR_line_MHz": 1.68}}}, "ground_state": {"method": "r²SCAN+rVV10", "program": "dft", "energy_above_hull_meV_per_atom": 83, "magnetic_order": "none"}, "notes_on_the_results": {"notes": ["By Löwdin's projections, Cl1's p orbital along the axis of Vzz holds 1.88 electrons, and the two across it 1.81 each on average; Cl2's p orbital along the axis of Vzz holds 1.87 electrons, and the two across it 1.82 each on average. These counts move charge from anions to cations, so they compare only between sites with like neighbours, and to about 0.03 electron. In our tests an imbalance of under 0.2 electron followed the gradient poorly.", "The remaining notes are on the crystal's structure and ground state.", "The crystal's relaxation moved far from the starting structure."]}, "run_times": {"this_property": ["r²SCAN+rVV10 single point with electric field gradients (10 atoms, 5×5×5 k-mesh): 21 s on 4 vCPUs (AMD EPYC).", "r²SCAN+rVV10 single point (10 atoms, 5×5×5 k-mesh): 26 s on 4 vCPUs (Intel Xeon).", "Together these used 3.1 vCPU-minutes."]}}